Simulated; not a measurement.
{"formula": "BaSi", "space_group": "Cmcm", "property": "phonon-limited electrical resistivity", "method": {"name": "Harmonic phonons and their coupling to the electrons by linear response in r²SCAN, without spin–orbit coupling, and then the Boltzmann equation, whose result our own script scales to the converged plasma energy", "program": "dft", "known_error": "In our tests it gave 0.35 to 1.6 times the measured resistivities of 37 compounds, and typically 0.85 times."}, "notes": ["The mesh of phonons stands for a supercell 12 Å wide. The electrons' smearing of 0.4 eV, with which the phonons were calculated, can hide a weak charge-density wave. For the sums over the Fermi surface, the phonons and their coupling were interpolated onto a much denser mesh.", "The resistivity that is given without an axis is the inverse of the conductivity's mean over directions, the mean free path is a mean too, and the plasma energy a root mean square.", "In our tests on 20 superconductors, λ in r²SCAN was typically 1.5 times the value inferred from experiment."], "caution": "Some of these results are doubtful; see the notes after them.", "structure": {"cell": {"a": 5.063, "b": 12.053, "c": 4.146}, "sites": [["Ba", "4c", 0, 0.1392, 0.25], ["Si", "4c", 0, 0.4425, 0.25]], "relaxed_in": "r²SCAN", "starting_structure": "a measured one from the Crystallography Open Database"}, "values": {"resistivity_300K_microohm_cm": 70, "resistivity_by_axis_300K_microohm_cm": {"a": 130, "b": 160, "c": 34}, "resistivity_rise_300K_percent_per_K": 0.36, "resistivity_77K_microohm_cm": 11, "resistivity_of_8nm_wire_along_best_of_three_axes_300K_microohm_cm": null, "current_weighted_mean_free_path_300K_nm": 11, "drude_lifetime_300K_fs": 24, "electronic_thermal_conductivity_by_wiedemann_franz_300K_W_per_m_K": 11, "plasma_energy_eV": 1.7, "plasma_energy_by_axis_eV": {"a": 1.3, "b": 1.1, "c": 2.4}, "root_mean_square_fermi_speed_1e6_m_per_s": 0.36, "states_of_both_spins_at_fermi_level_per_eV_per_atom": 0.26, "electron_phonon_coupling_lambda": 0.16, "transport_electron_phonon_coupling": 0.19, "phonon_energy_below_which_half_of_the_transport_coupling_lies_meV": 20, "phonon_energy_below_which_half_of_the_resistivity_at_77K_lies_meV": 11}, "ground_state": {"method": "r²SCAN", "program": "dft", "energy_above_hull_meV_per_atom": 0, "magnetic_order": "none"}, "notes_on_the_results": {"notes": ["The ground state is a semimetal, whose bands overlap by under 0.5 eV, so the values depend strongly on where the functional puts the bands' edges. Two such crystals that we compared with measurements got only about a third of their measured resistivities.", "In μΩ cm, the resistivity is 1207 times the transport coupling, λ_tr, over the square of the plasma energy in eV, times 0.96 for how fully 300 K excites the phonons, and times 0.93 for the rest: the current favours the states that scatter least, and the bands change within kT of the Fermi level. The rise with temperature and the value at 77 K are by Ziman's formula, which at 77 K lay 10 to 80% above the full Boltzmann equation in our tests.", "A square wire 8 nm wide along c, the best of three directions at right angles, would have 58.4 μΩ cm, if its walls scatter every electron diffusely. That isn't converged, so it isn't among the values.", "The mean free path isn't scaled to the converged plasma energy, and its convergence with the mesh for the Fermi surface wasn't checked. With an eighth of the points on the mesh for the Fermi surface, the resistivity comes out within 1%, and changes by up to 2% along single directions, and the wire's differs by 25%. The full mesh's density of states is within 3% of the converged one. The phonons' own mesh wasn't refined. The phonons were calculated directly at none of the wavevectors that would double the primitive cell, so an instability there could be missed.", "The remaining notes are on the crystal's structure and ground state.", "Learned potentials relaxed some other structures of this formula and put them higher, and DFT didn't calculate them, so one may still be lower."]}, "run_times": {"this_property": ["r²SCAN single point (4 atoms, 80 k-points): 5 s on 4 vCPUs (AMD EPYC).", "r²SCAN relaxation (4 atoms, 336 k-points, 4 steps): 12 s on 4 vCPUs (AMD EPYC).", "r²SCAN relaxation (4 atoms, 1,760 k-points, 2 steps): 10 s on 16 vCPUs (AMD EPYC).", "r²SCAN DFPT electron–phonon coupling with its ground state, Boltzmann resistivity and Eliashberg equations (4 atoms, 405 k-points, 15-point q-mesh, 7,680-point fine k- and q-mesh): 23 min on 16 vCPUs (AMD EPYC).", "Together these used 6.1 vCPU-hours."]}}